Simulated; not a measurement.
{"formula": "PON", "space_group": "I2_12_12_1", "property": "effective masses", "method": {"name": "r²SCAN without spin–orbit coupling or phonons, as the bare bands' conductivity masses, averaged over each edge's carriers at 300 K", "program": "The DFT code and BoltzTraP2 26.3.1", "known_error": "In our tests against HSE06 with spin–orbit coupling, r²SCAN's mean masses were 8% off for the electrons of 12 semiconductors and 13% off for the holes of nine, which were mostly too light."}, "notes": ["A carrier's mass is the harmonic mean over directions.", "The distance to the next band is the least at one k-point, among the states within 0.1 eV of the edge.", "Coordinates of k are in the reciprocal axes of the conventional cell.", "The remaining notes are on the crystal's structure and ground state.", "The gap in r²SCAN is typically 20 to 30% too narrow, by our tests."], "values": {"electron_mass_mₑ": 0.77, "electron_masses_by_direction_mₑ": {"along b": 0.66, "along a": 0.83, "along c": 0.84}, "electron_density_of_states_mass_mₑ": 0.77, "effective_density_of_conduction_states_at_300_K_per_cm3": 1.7e+19, "conduction_bottom_at": "Γ", "distance_to_the_next_conduction_band_eV": 0.2, "hole_mass_mₑ": 2.2, "hole_masses_by_direction_mₑ": {"along b": 1.7, "along a": 2.6, "along c": 2.7}, "hole_density_of_states_mass_mₑ": 2.2, "effective_density_of_valence_states_at_300_K_per_cm3": 8.1e+19, "valence_top_at": "zone-boundary point k = (0, 0, 1)", "distance_to_the_next_valence_band_eV": 1.81}, "structure": {"cell": {"a": 4.449, "b": 4.777, "c": 7.024}, "sites": [["P", "4c", 0, 0.25, 0.1391], ["O", "4b", 0.25, 0.3749, 0], ["N", "4a", 0.144, 0, 0.25]], "relaxed_in": "r²SCAN", "starting_structure": "a calculated one from the Materials Project"}, "ground_state": {"method": "r²SCAN", "program": "dft", "energy_above_hull_meV_per_atom": 0, "magnetic_order": "none"}, "run_times": {"this_property": ["r²SCAN single point with band energies, 5 runs (6 atoms, 5×5×5 k-mesh): from 8 s (bands at 125 k-points) to 15 s (bands at 320 k-points) on 4 vCPUs (AMD EPYC), summing to 54 s.", "BoltzTraP2, band interpolation and Boltzmann transport (6 atoms, 3 bands, 538 irreducible k-points): 12 s on 4 vCPUs (AMD EPYC).", "Together these used 4.4 vCPU-minutes."]}}